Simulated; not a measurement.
{"formula": "C4H2KN3O", "space_group": "P2_1/c", "property": "lattice thermal conductivity", "of": {"temperature_K": 300}, "method": {"name": "the phonons' Boltzmann equation with three-phonon, four-phonon and isotope scattering, and wave-like tunnelling between branches, on forces from r²SCAN+rVV10", "program": "The DFT code, phono3py 4.13 and FourPhonon 1.3, with our own scripts for the force constants", "known_error": "In our tests near 300 K, some in PBEsol, crystals that were too anharmonic for this method or had imaginary modes came out at 0.3 to 4 times the measured value."}, "notes": ["An element's sites are numbered in the order in which the structure lists them.", "Wavevectors q are in the reciprocal axes of the conventional cell.", "The remaining notes are on the crystal's structure and ground state.", "The gap in r²SCAN+rVV10 is typically 20 to 30% too narrow, by our tests."], "caution": "Some of these results are doubtful; see the notes after them.", "values": {"conductivity_W_per_m_K": null}, "structure": {"cell": {"a": 8.175, "b": 3.748, "c": 19.017, "beta": 94.06}, "sites": [["K", "4e", 0.153, 0.1825, 0.0962], ["C", "4e", 0.167, 0.229, 0.325], ["C", "4e", 0.2432, 0.5616, 0.9365], ["C", "4e", 0.2938, 0.0992, 0.3757], ["C", "4e", 0.4592, 0.1428, 0.3656], ["O", "4e", 0.0183, 0.1936, 0.3365], ["N", "4e", 0.1932, 0.6939, 0.9861], ["N", "4e", 0.2111, 0.117, 0.7655], ["N", "4e", 0.4038, 0.6873, 0.1459], ["H", "4e", 0.124, -0.0146, 0.7342], ["H", "4e", 0.3293, 0.0621, 0.758]], "relaxed_in": "r²SCAN+rVV10", "starting_structure": "a measured one from the Crystallography Open Database"}, "ground_state": {"method": "r²SCAN+rVV10", "program": "dft", "energy_above_hull_meV_per_atom": 193, "magnetic_order": "none"}, "notes_on_the_results": {"notes": ["The conductivity isn't settled, since the calculation gives its phonons a mean width of 23.8% of their frequencies, counting none as over 100%, which is too wide for the method, whose limit is 8%. That width may be the method's error, since the crystal has stiff bonds, with phonons up to 3626 cm⁻¹, and where such bonds swing, as in a molecular ion, this method can overstate four-phonon scattering. Without four-phonon scattering, whose calculated rates are unsure once they are so high, the mean width would be 3.6%. The fitted force constants give no imaginary phonon.", "Much of the heat would pass by tunnelling between modes, which this method overestimates in a crystal of weakly bound layers, chains or molecules. The solution itself came to 1.22 W/(m K), as a mean over directions. That and the figures below may be far off, and count as no values. In our tests, crystals that were too anharmonic mostly came out at 0.4 to 0.9 times their measured conductivities, but CuI at 4 times. The force constants were fitted to the forces in 70 randomly displaced supercells, with Born charges found by perturbation theory with r²SCAN.", "By direction, the solution came to 1.73 W/(m K) along a, 0.71 along b and 1.25 along c, and its principal values are 0.71, 1.15 and 1.80. The lowest lies along b. The lowest isn't settled, since much of it is tunnelling between modes, which this method overestimates across weakly bound layers or chains.", "The heat capacity is 1.73 MJ/(m³ K). In displacements as large as classical thermal motion's, the cubic forces are 15% of the harmonic ones. The strongest bonds set that figure, which says little of a loosely held atom. Over all the modes, most of which carry little heat, the phonons' widths are on average 23.8% of their frequencies, and would be 3.6% without four-phonon scattering. Four-phonon collisions make 54% of the scattering of those that carry the heat.", "Half of the heat is carried by phonons below 37 cm⁻¹, and nine tenths below 99, in a spectrum that reaches 3626 and whose widest gap runs from 2255 to 3303. Half is carried by free paths of over 3.4 nm, in modes that hold 0.88% of the heat capacity. Half is carried by phonons that are faster than 2.1 km/s, and half by those that live longer than 1.7 ps. These medians follow whichever modes still carry the heat, so more scattering can raise them.", "By frequency, in steps of 20 cm⁻¹ from zero, the shares of the heat are 13, 40, 18, 11, 8, 4 and 2%, with 4% above 140. By branch, counted from the lowest at each wavevector, the first 6 carry 16, 21, 19, 8, 7 and 3%, and the other 126 together 25%.", "These are the 8 modes with the largest shares of the heat on this mesh of 81 wavevectors, each with its number of equivalent wavevectors, its frequency, speed and lifetime, and their joint share: branch 2 at q = (0, 1/9, 1/3), ×4, 24 cm⁻¹, 2.2 km/s, 5.8 ps, 6.2%; branch 3 at q = (0, 0, 1/3), ×2, 24 cm⁻¹, 3.4 km/s, 8.5 ps, 6.1%; branch 5 at q = (0, 1/9, 1/3), ×4, 51 cm⁻¹, 3.8 km/s, 1.8 ps, 5.6%; branch 3 at q = (0, 1/9, 0), ×2, 37 cm⁻¹, 3.4 km/s, 3.4 ps, 4.9%; branch 2 at q = (0, 0, 1/3), ×2, 17 cm⁻¹, 2.8 km/s, 9.5 ps, 4.6%; branch 1 at q = (0, 0, 1/3), ×2, 14 cm⁻¹, 2.3 km/s, 13 ps, 4.2%; branch 2 at q = (0, 1/9, 0), ×2, 27 cm⁻¹, 2.4 km/s, 4.0 ps, 2.9%; branch 4 at q = (0, 1/9, 1/3), ×4, 31 cm⁻¹, 2.1 km/s, 3.9 ps, 2.7%. The modes nearest Γ also stand for the longer waves that the mesh misses, so their shares, and those of the lowest frequencies, depend on the mesh. The four-phonon rates are sampled at random, so the lifetime and share of a mode that is scattered mostly that way can be far off.", "It would be 34% higher without four-phonon scattering, the same with one isotope of each element, and the same by relaxation times, which treat every collision as resisting the flow. Tunnelling between modes gives 80% of it, or 0.97 W/(m K), which is left out of the shares of the heat above. Our own correction for the longest sound waves, which phono3py's mesh samples poorly, gives 2% of the conductivity. In grains of 100 nm, whose walls scatter every phonon, it is 1.20 W/(m K), or 98% as much. That includes 0.97 W/(m K) of tunnelling, which was calculated again with the walls' scattering added to the modes' widths. Of the heat in those grains, tunnelling aside, half is carried below 39 cm⁻¹ and nine tenths below 101, and the lowest three branches carry 54%. Tunnelling isn't calculated again for the mean values without four-phonon scattering and with one isotope of each element, but is held at 0.97 W/(m K).", "By the fitted force constants, the lowest optical mode at Γ is 35 cm⁻¹, moving the atoms mostly along a, with 34% of its kinetic energy on C (10% on C1), 26% on N (14% on N2 and 10% on N3), 25% on K and 13% on O; and the lowest mode of the waves that double the cell, at q = (0, 0, 1/2), is 20 cm⁻¹, moving the atoms mostly along a, with 33% of its kinetic energy on C, 29% on N (10% on N2 and 10% on N3), 27% on K and 11% on O. Under 40 cm⁻¹ the fit can be off by tens of cm⁻¹, and can hide a weak instability. A mode can be low because its atoms are heavy, so these shares needn't show which atom is held most loosely.", "At 300 K its phonons are strongly damped. Heat then also shifts their frequencies, which is left out, and can change the value by a third or more. The widths and the four-phonon share may be too high, and the conductivity too low, since the crystal has stiff bonds, with phonons up to 3626 cm⁻¹, and where such bonds swing, as in a molecular ion, this method can overstate four-phonon scattering. Hydrogen's zero-point motion is large, and its effect on the force constants is left out. In our test, r²SCAN gave LiH 1.5 times its measured conductivity, and NaH 3 times a pressed pellet's.", "In its harmonic spectrum, by frozen waves, a mode at Γ or on the zone's boundary is too soft, beside the calculation's noise, to be sure of its frequency or that it's real."]}, "run_times": {"this_property": ["Drawing of randomly displaced supercells: 7 s on 4 vCPUs (AMD EPYC).", "r²SCAN+rVV10 single point, 74 runs: from 9 s (132 atoms, 4 k-points) to 67 s (220 atoms, 4 k-points) on 16 vCPUs, summing to 24 min.", "r²SCAN DFPT permittivity and Born charges with their ground state (44 atoms, 16 k-points, further k-points of its own for the field's response): 19 s on 16 vCPUs (AMD EPYC).", "phono3py and FourPhonon, phonon Boltzmann transport with three-phonon scattering and randomly sampled four-phonon processes, after a fit of force constants to given forces (44 atoms, 81 three-phonon q-points): 22 min on 16 vCPUs (AMD EPYC).", "Together these used 12 vCPU-hours."]}}